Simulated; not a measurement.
{"property": "core-level binding energies and their shifts (XPS)", "surface": "bare Mo(110)", "species": "What this step leaves on the surface.", "step": "Dissociative adsorption, on bare Mo(110): CCTBA dissociates at its Co–C bond", "equation": "CCTBA → CO* + C₁₁H₁₀Co₂O₅*", "notation": "A star marks what is bound to the surface.", "molecules": ["CCTBA, dicobalt hexacarbonyl tert-butylacetylene"], "structure_from": "r²SCAN+rVV10 in our DFT code relaxed it, after a search with a learned potential. In that functional the step's energy is -8.01 eV, where a negative one is downhill. That doesn't show that the step occurs, and the product may have lower forms.", "series": ["Core levels after a step on several surfaces: CCTBA dissociates at its Co–C bond, changing the surface"], "slab": "The slab was cut from the bulk crystal, with 4 atomic layers. The lowest 2 are held at the bulk's places. Here its cell has 64 Mo, 12 C, 2 Co, 6 O and 10 H in all, on 1.12 nm², which makes 0.89 of the added species per nm².", "definition": "A binding energy is the energy that takes one electron out of that atom's core shell, with the other electrons relaxed and the nuclei held, as in the main line of an X-ray photoelectron spectrum (XPS). It counts from the Fermi level. For a shift from a gas, the clean face's work function is added. A shift is this line less the other, so that a positive one is a higher binding energy. Its initial-state part is the change in the depth of the shell's Kohn–Sham level without a hole, and its final-state part is the rest, which is negative where the hole is better screened. Satellites, multiplets and vibrations are left out.", "method": "Plane-wave PAW DFT in VASP 6.6.1, in r²SCAN, RPBE and PBEsol, all on that one structure, with a cutoff of 450 eV, real-space projectors, Gaussian smearing of 0.15 eV, a Γ-centred 3×3 mesh, and the Coulomb kernel cut off across the vacuum. The PAW files are Mo_sv, C, Co, O and H. Each energy is the difference of two self-consistent total energies, with and without the hole (ΔSCF). The hole is spherical and has no spin, and the rest of the core is frozen. The runs are spin-polarised, with a free moment. The electron goes to the Fermi level. Our own classical correction, for a charge and its mirror image with the calculated dipole, takes out the repulsion of the hole's periodic images. Charges are Bader's, from critic2, and count the hole's own. They're only a rough guide to a shift, since a hole makes its atom's basin swell, and the border between two atoms of one element moves easily. So a species' gain of Bader electrons overstates what the hole draws from the slab, most of all where its atom is bonded to the surface. A bond here is a distance within about 0.4 Å of the sum of two covalent radii.", "scale": "The calculation gives only differences, so each functional is made to match one measured line of each element, which no shift depends on: Co 2p3/2 at 778.06 eV from the Fermi level in CoTe₂ (as given by Shelke et al., 2025); O 1s at 539.9 eV in H2O gas (as given by Ozaki et al., 2016); C 1s at 290.84 eV in CH4 gas (as given by Wang and Chong, 2025); Mo 3d5/2 at 227.9 eV from the Fermi level in molybdenum (as given by the X-Ray Data Booklet).", "known_errors": "Our lab check was on faces of metals, clean and with atoms or small molecules. r²SCAN missed 19 measured shifts of the substrate's own top atoms by 0.07 eV on average, or 20% of their mean size (RPBE by 0.06 eV and PBEsol by 0.06 eV), and by 0.1 at most, and had the right sign in 15 of the 15 of 0.2 eV or more. It missed 34 binding energies by 0.20 eV on average, or 0.05% (RPBE by 0.26 eV and PBEsol by 0.27 eV), and by 0.7 at most. In a change of those from one species or surface to another it missed by 0.29 eV, or 23% of the changes' mean size. That met our own marks. It had no case like this one, with such a species on this sort of substrate, so these values' errors may be larger. A transition metal's own line in a compound is less sure: r²SCAN missed 6 measured shifts of Ti, Cr, Fe and Co between gases by 0.45 eV on average, or 18% (HSE06 by 0.30 eV). The scale of Co is set in a metallic crystal, and carries over to other materials less well. On such scales r²SCAN's binding energies of gases were off from measurements by -0.1 to +0.1 eV for Sn, -1.2 to -0.3 eV for Ti, -1.1 to -0.3 eV for Cr, +0.3 to +0.4 eV for Fe and +0.2 to +0.9 eV for Co (at most 0.3%), and no other element was tested. A distance between such a line and another element's has that error too, and shifts between like compounds should be surer. On the molecules by which we chose the PAW files, r²SCAN's shifts differed on average from those of all-electron PySCF, whose whole core relaxes, by 0.04 eV for Co (5%; 2 molecules; 0.17 eV in the final-state part alone), 0.03 eV for O (2%; 8 molecules; 0.05 eV in the final-state part alone), 0.05 eV for C (1%; 10 molecules; 0.03 eV in the final-state part alone) and 0.17 eV for Mo (3%; 4 molecules; 0.04 eV in the final-state part alone). In tests on Al, Cu or Ru, a line moved by 0.02 eV on average and 0.07 at most with the holes twice as far apart, at the same coverage (6 holes, in PBEsol); by 0.01 eV on average and 0.02 at most with a finer k-mesh (6 holes, in PBEsol); by 0.04 eV on average and 0.14 at most with a cutoff of 600 eV and exact projectors (6 holes, in r²SCAN). At the top of a tall species the holes' distance moved one by 0.11 eV. No thicker slab of a metal was tested. No shift of a surface species from a free molecule was checked against measurements, and such a one also has the error of the face's vacuum level. The lines are for this coverage, and include the field of the species in the other cells. In three PBEsol tests outside metals, a quarter of the coverage moved a line by 0.14 to 0.37 eV, or 14 to 27% of the species' change to the vacuum level. A line also depends on its structure: bonds 0.02 Å shorter moved one molecule's Hf 4f by 0.22 eV.", "not_calculated": "The lines of 9 further sorts of atom in or beside the species.", "substrate": {"about": "Its own lines are of a hole in a supercell of 64 atoms of the bulk crystal, at the slab's calculated lattice. The scales' crystals have lattices of their own, so even a pure metal's line can differ a little from the one that sets its scale.", "binding_energy_eV": {"Mo 3d5/2": {"r²SCAN": 227.9, "RPBE": 227.9, "PBEsol": 227.9}}, "clean_face's_work_function_eV": {"r²SCAN": 4.63, "RPBE": 4.45, "PBEsol": 4.74}, "work_function_with_the_species_in_r²SCAN_eV": 4.48}, "lines": [{"line": "Co 2p3/2", "atom": "Co1", "which_is": "Co in C11H10Co2O5, bonded to 4 C and Co, and to 2 Mo of the surface", "atoms_like_it_with_itself": 1, "bond_lengths_ang": {"C": [1.88, 1.88, 1.91, 1.93], "Co": [2.54], "surface Mo": [2.46, 2.73]}, "height_over_the_clean_face's_outermost_heavy_atom_ang": 2.0, "binding_energy_eV": {"r²SCAN": 778.96, "RPBE": 779.01, "PBEsol": 779.02}, "shifts": [{"from": "free CCTBA's Co bonded to 5 C and Co", "eV": {"r²SCAN": -3.28, "RPBE": -3.28, "PBEsol": -3.1}, "initial-state_part_in_r²SCAN_eV": -0.77, "final-state_part_in_r²SCAN_eV": -2.51}], "in_r²SCAN": {"bader_charge_without_and_with_the_hole_e": [0.35, 0.24], "species'_gain_of_bader_electrons_with_the_hole": 0.97, "correction_for_the_hole's_images_already_included_eV": 0.0}}, {"line": "O 1s", "atom": "O2", "which_is": "O in C11H10Co2O5, bonded to C, and to 3 Mo of the surface", "atoms_like_it_with_itself": 1, "bond_lengths_ang": {"C": [1.34], "surface Mo": [2.28, 2.32, 2.35]}, "height_over_the_clean_face's_outermost_heavy_atom_ang": 1.6, "binding_energy_eV": {"r²SCAN": 531.9, "RPBE": 531.89, "PBEsol": 532.09}, "shifts": [{"from": "free CCTBA's O bonded to C", "eV": {"r²SCAN": -2.99, "RPBE": -2.97, "PBEsol": -2.71}, "initial-state_part_in_r²SCAN_eV": 0.18, "final-state_part_in_r²SCAN_eV": -3.17}], "in_r²SCAN": {"bader_charge_without_and_with_the_hole_e": [-1.17, -0.78], "species'_gain_of_bader_electrons_with_the_hole": 0.83, "correction_for_the_hole's_images_already_included_eV": 0.0}}, {"line": "C 1s", "atom": "C3", "which_is": "C in C11H10Co2O5, bonded to O and Co, and to 3 Mo of the surface", "atoms_like_it_with_itself": 4, "bond_lengths_ang": {"O": [1.27], "Co": [1.91], "surface Mo": [2.13, 2.32, 2.35]}, "height_over_the_clean_face's_outermost_heavy_atom_ang": 1.7, "binding_energy_eV": {"r²SCAN": 284.65, "RPBE": 284.69, "PBEsol": 284.92}, "shifts": [{"from": "free CCTBA's C bonded to O and Co (the mean of 6 such atoms, at 293.23 eV in r²SCAN, which lie from 293.15 to 293.38)", "eV": {"r²SCAN": -3.95, "RPBE": -3.76, "PBEsol": -3.59}, "initial-state_part_in_r²SCAN_eV": -0.54, "final-state_part_in_r²SCAN_eV": -3.41}], "in_r²SCAN": {"bader_charge_without_and_with_the_hole_e": [0.17, -0.49], "species'_gain_of_bader_electrons_with_the_hole": 1.09, "range_of_the_like_atoms'_initial-state_shifts_from_this_one_eV": [-0.18, 0.18], "correction_for_the_hole's_images_already_included_eV": 0.0}}, {"line": "Co 2p3/2", "atom": "Co4", "which_is": "Co in C11H10Co2O5, bonded to 4 C and Co, and to Mo of the surface", "atoms_like_it_with_itself": 1, "bond_lengths_ang": {"C": [1.75, 1.85, 1.92, 2.0], "Co": [2.54], "surface Mo": [2.7]}, "height_over_the_clean_face's_outermost_heavy_atom_ang": 2.3, "binding_energy_eV": {"r²SCAN": 779.24, "RPBE": 779.28, "PBEsol": 779.29}, "shifts": [{"from": "free CCTBA's Co bonded to 5 C and Co", "eV": {"r²SCAN": -3.0, "RPBE": -3.01, "PBEsol": -2.83}, "initial-state_part_in_r²SCAN_eV": -0.66, "final-state_part_in_r²SCAN_eV": -2.34}], "in_r²SCAN": {"bader_charge_without_and_with_the_hole_e": [0.43, 0.31], "species'_gain_of_bader_electrons_with_the_hole": 0.97, "correction_for_the_hole's_images_already_included_eV": 0.0}}, {"line": "O 1s", "atom": "O5", "which_is": "O in C11H10Co2O5, bonded to C, and to 2 Mo of the surface", "atoms_like_it_with_itself": 1, "bond_lengths_ang": {"C": [1.34], "surface Mo": [2.16, 2.24]}, "height_over_the_clean_face's_outermost_heavy_atom_ang": 1.8, "binding_energy_eV": {"r²SCAN": 531.27, "RPBE": 531.32, "PBEsol": 531.51}, "shifts": [{"from": "free CCTBA's O bonded to C", "eV": {"r²SCAN": -3.61, "RPBE": -3.55, "PBEsol": -3.29}, "initial-state_part_in_r²SCAN_eV": -0.58, "final-state_part_in_r²SCAN_eV": -3.03}], "in_r²SCAN": {"bader_charge_without_and_with_the_hole_e": [-1.14, -0.76], "species'_gain_of_bader_electrons_with_the_hole": 0.86, "correction_for_the_hole's_images_already_included_eV": 0.0}}, {"line": "O 1s", "atom": "O6", "which_is": "O in C11H10Co2O5, bonded to C, and to Mo of the surface", "atoms_like_it_with_itself": 2, "bond_lengths_ang": {"C": [1.26], "surface Mo": [2.16]}, "height_over_the_clean_face's_outermost_heavy_atom_ang": 2.2, "binding_energy_eV": {"r²SCAN": 530.89, "RPBE": 530.91, "PBEsol": 531.05}, "shifts": [{"from": "free CCTBA's O bonded to C", "eV": {"r²SCAN": -4.0, "RPBE": -3.96, "PBEsol": -3.76}, "initial-state_part_in_r²SCAN_eV": -0.91, "final-state_part_in_r²SCAN_eV": -3.09}], "in_r²SCAN": {"bader_charge_without_and_with_the_hole_e": [-1.15, -0.77], "species'_gain_of_bader_electrons_with_the_hole": 0.89, "correction_for_the_hole's_images_already_included_eV": 0.0}}, {"line": "C 1s", "atom": "C7", "which_is": "C in CO, bonded to O, and to 3 Mo of the surface", "atoms_like_it_with_itself": 1, "bond_lengths_ang": {"O": [1.26], "surface Mo": [1.95, 2.19, 2.33]}, "height_over_the_clean_face's_outermost_heavy_atom_ang": 1.5, "binding_energy_eV": {"r²SCAN": 284.51, "RPBE": 284.53, "PBEsol": 284.76}, "shifts": [{"from": "free CCTBA's C bonded to O and Co (the mean of 6 such atoms, at 293.23 eV in r²SCAN, which lie from 293.15 to 293.38)", "eV": {"r²SCAN": -4.09, "RPBE": -3.92, "PBEsol": -3.74}, "initial-state_part_in_r²SCAN_eV": -0.68, "final-state_part_in_r²SCAN_eV": -3.41}], "in_r²SCAN": {"bader_charge_without_and_with_the_hole_e": [0.11, -0.49], "species'_gain_of_bader_electrons_with_the_hole": 1.12, "correction_for_the_hole's_images_already_included_eV": 0.0}}, {"line": "O 1s", "atom": "O8", "which_is": "O in C11H10Co2O5, bonded to C", "atoms_like_it_with_itself": 1, "bond_lengths_ang": {"C": [1.14]}, "height_over_the_clean_face's_outermost_heavy_atom_ang": 4.5, "doubt": "The hole draws much of an electron from the slab, although it lies over 4 Å above the surface. That state may be weak in a spectrum, whose main line would then lie higher.", "binding_energy_eV": {"r²SCAN": 532.73, "RPBE": 532.65, "PBEsol": 532.73}, "shifts": [{"from": "free CCTBA's O bonded to C", "eV": {"r²SCAN": -2.16, "RPBE": -2.21, "PBEsol": -2.07}, "initial-state_part_in_r²SCAN_eV": -0.11, "final-state_part_in_r²SCAN_eV": -2.05}], "in_r²SCAN": {"bader_charge_without_and_with_the_hole_e": [-1.15, -0.72], "species'_gain_of_bader_electrons_with_the_hole": 0.93, "correction_for_the_hole's_images_already_included_eV": -0.02}}, {"line": "Mo 3d5/2", "atom": "Mo9", "which_is": "surface Mo bonded to 10 Mo, and to 2 C and Co of the species", "atoms_like_it_with_itself": 2, "bond_lengths_ang": {"Mo": "2.59 to 3.18", "species C": [2.11, 2.32], "species Co": [2.46]}, "height_over_the_clean_face's_outermost_heavy_atom_ang": -0.1, "binding_energy_eV": {"r²SCAN": 227.66, "RPBE": 227.67, "PBEsol": 227.66}, "shifts": [{"from": "the substrate's own line", "eV": {"r²SCAN": -0.23, "RPBE": -0.23, "PBEsol": -0.24}, "initial-state_part_in_r²SCAN_eV": -0.24, "final-state_part_in_r²SCAN_eV": 0.01}], "in_r²SCAN": {"bader_charge_without_and_with_the_hole_e": [0.35, -0.13], "range_of_the_like_atoms'_initial-state_shifts_from_this_one_eV": [0.0, 0.31], "correction_for_the_hole's_images_already_included_eV": 0.0}}, {"line": "Mo 3d5/2", "atom": "Mo10", "which_is": "surface Mo bonded to 10 Mo, and to 2 C and O of the species", "atoms_like_it_with_itself": 1, "bond_lengths_ang": {"Mo": "2.63 to 3.31", "species C": [2.19, 2.21], "species O": [2.35]}, "height_over_the_clean_face's_outermost_heavy_atom_ang": 0.2, "binding_energy_eV": {"r²SCAN": 227.92, "RPBE": 227.9, "PBEsol": 227.9}, "shifts": [{"from": "the substrate's own line", "eV": {"r²SCAN": 0.02, "RPBE": 0.0, "PBEsol": 0.01}, "initial-state_part_in_r²SCAN_eV": 0.13, "final-state_part_in_r²SCAN_eV": -0.11}], "in_r²SCAN": {"bader_charge_without_and_with_the_hole_e": [0.54, 0.08], "correction_for_the_hole's_images_already_included_eV": 0.0}}, {"line": "Mo 3d5/2", "atom": "Mo11", "which_is": "surface Mo bonded to 10 Mo, and to 2 O and C of the species", "atoms_like_it_with_itself": 1, "bond_lengths_ang": {"Mo": "2.64 to 3.25", "species O": [2.24, 2.34], "species C": [2.33]}, "height_over_the_clean_face's_outermost_heavy_atom_ang": 0.2, "binding_energy_eV": {"r²SCAN": 228.05, "RPBE": 228.03, "PBEsol": 228.04}, "shifts": [{"from": "the substrate's own line", "eV": {"r²SCAN": 0.16, "RPBE": 0.13, "PBEsol": 0.14}, "initial-state_part_in_r²SCAN_eV": 0.3, "final-state_part_in_r²SCAN_eV": -0.14}], "in_r²SCAN": {"bader_charge_without_and_with_the_hole_e": [0.51, 0.08], "correction_for_the_hole's_images_already_included_eV": 0.0}}, {"line": "Mo 3d5/2", "atom": "Mo12", "which_is": "surface Mo bonded to 10 Mo, and to C and Co of the species", "atoms_like_it_with_itself": 1, "bond_lengths_ang": {"Mo": "2.62 to 3.20", "species C": [2.07], "species Co": [2.73]}, "height_over_the_clean_face's_outermost_heavy_atom_ang": 0.0, "binding_energy_eV": {"r²SCAN": 227.79, "RPBE": 227.77, "PBEsol": 227.76}, "shifts": [{"from": "the substrate's own line", "eV": {"r²SCAN": -0.1, "RPBE": -0.12, "PBEsol": -0.13}, "initial-state_part_in_r²SCAN_eV": -0.1, "final-state_part_in_r²SCAN_eV": 0.0}], "in_r²SCAN": {"bader_charge_without_and_with_the_hole_e": [0.34, -0.15], "correction_for_the_hole's_images_already_included_eV": 0.0}}], "agreement_of_the_functionals": {"shifts_whose_sign_they_agree_on": 11, "shifts_whose_sign_they_disagree_on": 0, "other_shifts_within_0.1_eV_of_zero_in_one_or_more": 1, "their_mean_span": "0.18 eV, or 8% of the shifts' mean size"}, "clean_face's_top_atoms'_binding_energies_in_r²SCAN_eV": ["Mo bonded to 10 Mo, 0.0 Å deep: 227.71", "Mo bonded to 14 Mo, 2.1 Å deep: 228.03"], "structure": {"about": "In Å, with z along the outward normal. The atoms with lines are numbered, and the rest of the species and the slab's nearest atoms follow.", "cell_ang": [[10.891, 0.0, 0.0], [-3.63, 10.268, 0.0], [0.0, 0.0, 24.0]], "atoms": ["Co1 0.00 0.00 0.00", "O2 2.92 -0.53 -0.40", "C3 -0.66 1.76 -0.31", "Co4 -0.23 -2.50 0.35", "O5 -3.16 -2.89 -0.18", "O6 2.23 -3.96 0.22", "C7 -3.49 0.36 -0.53", "O8 -0.65 -4.43 2.47", "Mo9 0.68 1.11 -2.09", "Mo10 1.41 -1.66 -1.80", "Mo11 -3.98 -1.55 -1.77", "Mo12 -1.20 -1.45 -1.97", "C -2.13 1.20 2.64", "C -1.60 -0.23 2.78", "C -0.86 -0.39 4.11", "C -2.78 -1.22 2.73", "C -0.62 -0.54 1.69", "C 0.57 -1.08 1.50", "O -4.55 -0.10 -0.02", "C 1.78 0.15 -0.58", "O -0.41 2.89 0.22", "C -0.49 -3.65 1.65", "C -1.88 -2.83 -0.57", "C 1.35 -3.23 -0.28", "H -2.80 1.42 3.46", "H -2.67 1.33 1.70", "H -1.31 1.92 2.66", "H -0.02 0.30 4.17", "H -1.54 -0.17 4.94", "H -0.49 -1.41 4.24", "H -3.31 -1.17 1.78", "H -2.44 -2.25 2.88", "H -3.48 -0.97 3.53", "H 1.51 -1.18 2.02", "Mo -2.08 1.00 -1.71", "Mo -0.31 3.54 -1.81", "Mo 2.52 -4.22 -1.90", "Mo -3.04 -4.07 -1.98", "Mo -4.94 1.11 -1.98", "Mo 3.27 1.09 -1.97", "Mo 4.28 -1.54 -1.99", "Mo -0.36 -4.09 -1.83", "Mo 1.52 2.39 -4.18", "Mo -0.29 -0.21 -4.15", "Mo 0.60 -2.81 -4.10", "Mo -2.13 -2.81 -4.13", "Mo -4.84 -2.81 -4.12", "Mo -3.04 -0.24 -4.12", "Mo 2.44 -0.20 -4.15", "Mo -1.19 2.35 -4.15", "Mo 2.43 3.64 -2.06", "Mo -5.78 -4.09 -2.01", "Mo 3.31 -2.77 -4.08", "Mo -5.74 -0.24 -4.09", "Mo 0.53 -6.60 -2.02"]}, "run_times": ["the ground state of a slab in VASP, in PBEsol and then RPBE and then r²SCAN (94 atoms): 6,194 s on 16 vCPUs (Intel Xeon).", "a core hole of a slab in VASP, in PBEsol and then RPBE and then r²SCAN, 12 runs (94 atoms): 6,318 to 16,592 s each on 16 vCPUs (AMD EPYC, Intel Xeon)."]}